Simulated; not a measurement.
{"formula": "Be", "space_group": "P6_3/mmc", "property": "the elastic constants, and the bulk, shear and Young's moduli", "method": {"name": "small strains, starting from the crystal as relaxed in revTPSS", "program": "VASP 6.6.1", "run_in": "revTPSS", "as_run": ["VASP strained the relaxed crystal, in revTPSS."], "in_general": "The cell is strained slightly along each independent direction, its atoms are relaxed, and the elastic constants are read from the stresses, in the ground state's own method and magnetic order. The moduli are Hill's means for a dense polycrystal at 0 K. They say how a perfect crystal gives at first, and nothing of when it yields or breaks. Our DFT code, VASP or ABINIT gives the forces and stresses, and our own scripts fit the constants to them. Outside our DFT code they also relax the atoms, and they correct VASP's stress for its cutoff."}, "notes": ["VASP strained the relaxed crystal, in revTPSS."], "values": {"bulk_modulus_in_GPa": 123, "shear_modulus_in_GPa": 161, "Young's_modulus_in_GPa": 336}, "structure": {"cell": {"a": 2.262, "c": 3.558}, "sites": [["Be", "2c", "1/3", "2/3", 0.25]], "relaxed_in": "revTPSS", "starting_structure": "a measured one from the Crystallography Open Database"}, "notes_on_the_results": {"notes": ["Elastic constants in GPa (atoms relaxed under strains of about 2%, x along a and y in the plane of a and b): C₁₁ = 317, C₁₂ = 27.3, C₁₃ = 8.9, C₃₃ = 388, C₄₄ = 169.", "A polycrystal, by Hill's mean: bulk modulus 123 GPa, shear modulus 161 GPa, Young's modulus 336 GPa, Poisson's ratio 0.05."]}, "run_times": {"this_calculation": ["The learned potential PET-OMat, finite-difference Hessian to precondition DFT's relaxation, 4 runs (2 atoms): 1 to 8 s each on 4 vCPUs (Intel Xeon), summing to 17 s.", "VASP, revTPSS relaxation in a fixed cell for the elastic constants, 4 runs (2 atoms, 29,808 k-points): from 21 s (1 step) to 7.0 min (3 steps) on 16 vCPUs, summing to 14 min.", "Together these used 3.6 vCPU-hours."]}}